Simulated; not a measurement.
{"formula": "TlSO2Cl", "space_group": "P2_1", "property": "band gap", "method": {"name": "HSE06, without phonons or spin–orbit coupling, but for the values that name the coupling", "program": "dft", "known_error": "In our tests on 150 semiconductors to which it gave 1 to 4 eV, HSE06 missed the measured gap by 0.3 eV on average, and was up to about 1 eV too narrow in ionic ones."}, "notes": ["HSE06's band edges were sought on its k-mesh, at points where the ground state's bands lie at or near their edges, and where its own levels pointed to a narrower gap. So a place that symmetry doesn't fix is usually taken from those bands, and is only rough.", "The change that spin–orbit coupling makes to the gap is from HSE06 made self-consistent with it.", "In our tests on five halides of Tl or Pb, HSE06's gap with the coupling was 0.4 to 1.0 eV narrower than the measured one.", "Coordinates of k are in the reciprocal axes of the conventional cell."], "caution": "The crystal's structure or ground state is in some doubt; see the notes after the results.", "structure": {"cell": {"a": 5.057, "b": 6.626, "c": 7.584, "beta": 115.39}, "sites": [["Tl", "2a", 0.1201, 0, 0.2754], ["S", "2a", 0.3993, 0.0801, 0.8755], ["Cl", "2a", 0.3485, 0.7716, 0.6584], ["O", "2a", 0.1179, 0.0677, 0.8853], ["O", "2a", 0.4152, 0.2431, 0.7512]], "relaxed_in": "r²SCAN+rVV10", "starting_structure": "a calculated one, made by putting other elements into a structure from the Materials Project or the Crystallography Open Database and relaxing it with the learned potential PET-OMat"}, "values": {"band_gap_eV": 3.49, "gap_type": "indirect", "valence_top_at": "near k = (0.29, 0, −0.1)", "conduction_bottom_at": "zone-boundary point k = (0.5, 0, −0.5)", "least_direct_gap_eV": 3.58, "least_direct_gap_at": "near k = (0.4, 0, −0.3)", "band_gap_with_spin_orbit_eV": 3.43, "least_direct_gap_with_spin_orbit_eV": 3.5}, "ground_state": {"method": "r²SCAN+rVV10", "program": "dft", "energy_above_hull_meV_per_atom": 71, "band_gap_eV": 2.75, "band_gap_with_spin_orbit_eV": 2.68, "magnetic_order": "none"}, "notes_on_the_results": {"notes": ["The remaining notes are on the crystal's structure and ground state.", "The crystal's relaxation moved far from the starting structure."]}, "run_times": {"this_property": ["HSE06 single point with band energies, 2 runs (10 atoms): 11 s (20 k-points, bands at 4 k-points) and 12 s (40 k-points, bands at 6 k-points) on 16 vCPUs (AMD EPYC).", "HSE06+SOC single point with band energies (10 atoms, 20 k-points, bands at 4 k-points): 62 s on 16 vCPUs (AMD EPYC).", "Together these used 23 vCPU-minutes."]}}